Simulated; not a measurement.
{"formula": "C6H18F4GeP2", "space_group": "P2_1/c", "property": "orbital make-up of the electronic states", "method": {"name": "r²SCAN+rVV10, with Löwdin's projections of the states", "program": "our DFT code", "known_error": "In our tests on 61 crystals, our DFT code and VASP agreed within 0.05 eV on a centre and 1 point on a share nine times in ten, but another choice of orbitals often changes a share by 10 to 60% of itself, and typically moves a centre by 0.1 eV, or by 0.3 for an early metal's d and 0.7 for a metal's p."}, "notes": ["Our DFT code projects the states on free atoms' orbitals, made orthogonal by Löwdin's method, and our own script averages over energy, so counts and shares are approximate.", "A shell's centre is the mean energy of the middle 80% of its filled states, over all its element's atoms, and its marks are the means around their 10% and 90% points. Its count includes its share of the bonds, so a formally empty shell has one too.", "Energies are from the valence-band top, and states are counted down to −12 eV, or −17 for Ge 4s. A shell may have gaps between its marks, so its centre is a mean and needn't be a level. Weight in a distant band can pull a mark far out, and the centre too.", "The shares of the highest filled and the lowest empty state are means over any states that are degenerate with them. Those within 0.3 eV can differ, since a flatter band nearby can outweigh that state.", "The rest of the states lies in shells that aren't named, such as most elements' outer s, or in no orbital, as between the atoms.", "The remaining notes are on the crystal's structure and ground state.", "In a crystal of molecules, the gap in r²SCAN+rVV10 was typically 35 to 45% narrower than by G₀W₀ in our tests."], "caution": "Some of these results are doubtful; see the notes after them.", "values": {"filled_shells": {"Ge 4s": {"electrons_per_atom": 0.8, "centre_eV": -7.25, "lower_mark_eV": -8.6, "upper_mark_eV": -2.1}, "Ge 4p": {"electrons_per_atom": 1.2, "centre_eV": -3.82, "lower_mark_eV": -7.2, "upper_mark_eV": -0.3}, "C 2p": {"electrons_per_atom": 3.5, "centre_eV": -3.94, "lower_mark_eV": -5.9, "upper_mark_eV": -2.3}, "P 3p": {"electrons_per_atom": 2.6, "centre_eV": -3.27, "lower_mark_eV": -9.5, "upper_mark_eV": -0.2}, "H 1s": {"electrons_per_atom": 0.7, "centre_eV": -4.89, "lower_mark_eV": -11.0, "upper_mark_eV": -2.6}, "F 2p": {"electrons_per_atom": 5.6, "centre_eV": -2.42, "lower_mark_eV": -4.7, "upper_mark_eV": -1.1}}, "shares_within_0.3_eV_of_the_valence_band_top_percent": {"P 3p": 34, "F 2p": 34, "C 2p": 12, "H 1s": 7, "Ge 4p": 4, "Ge 4s": 2, "the rest": 6}, "shares_within_0.3_eV_of_the_conduction_band_bottom_percent": {"Ge 4s": 32, "H 1s": 16, "P 3p": 14, "F 2p": 11, "C 2p": 4, "Ge 4p": 1, "the rest": 22}, "shares_of_the_highest_filled_state_percent": {"P 3p": 39, "F 2p": 30, "C 2p": 12, "H 1s": 8, "Ge 4s": 4, "the rest": 7}, "shares_of_the_lowest_empty_state_percent": {"Ge 4s": 31, "H 1s": 18, "P 3p": 13, "F 2p": 11, "C 2p": 4, "the rest": 24}}, "structure": {"cell": {"a": 5.997, "b": 9.901, "c": 11.153, "beta": 120.93}, "sites": [["Ge", "2a", 0, 0, 0], ["C", "4e", 0.1315, 0.1772, 0.6441], ["C", "4e", 0.2481, 0.6726, 0.3254], ["C", "4e", 0.3018, 0.1051, 0.345], ["P", "4e", 0.0485, 0.1556, 0.1723], ["H", "4e", 0.017, 0.6424, 0.9596], ["H", "4e", 0.1441, 0.1115, 0.7257], ["H", "4e", 0.2208, 0.7463, 0.2459], ["H", "4e", 0.3103, 0.575, 0.3076], ["H", "4e", 0.3198, 0.1791, 0.6516], ["H", "4e", 0.2751, -0.0007, 0.3618], ["H", "4e", 0.2933, 0.1697, 0.4217], ["H", "4e", 0.4007, 0.7044, 0.4292], ["H", "4e", 0.4892, 0.1161, 0.3521], ["F", "4e", 0.1515, 0.118, 0.9353], ["F", "4e", 0.3166, 0.5766, 0.6214]], "relaxed_in": "r²SCAN+rVV10", "starting_structure": "a measured one from the Crystallography Open Database"}, "ground_state": {"method": "r²SCAN+rVV10", "program": "our DFT code", "energy_above_hull_meV_per_atom": 0, "magnetic_order": "none"}, "notes_on_the_results": {"notes": ["What a shell has below the lowest energy that is counted, as in the 2s bands of N, O and F, is left out, so its count can be short. That limit may run through a band here, so the marks and centres of H 1s may depend on it.", "The remaining notes are on the crystal's structure and ground state.", "Its volume ends 5% smaller than in the measured structure from which it began. The calculation leaves out thermal and zero-point expansion."]}, "run_times": {"this_property": ["Our DFT code, r²SCAN+rVV10 single point with density of states (62 atoms, 45 k-points, 360-point k-mesh for the density of states): 56 s on 16 vCPUs (AMD EPYC)."]}}